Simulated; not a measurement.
{"formula": "Cu3NbSeS3", "space_group": "R3m", "property": "second-order optical susceptibility", "method": {"name": "r²SCAN perturbation theory to third order, for the electrons at low frequency with the ions held", "program": "The DFT code, with our own scripts for the figures over directions", "known_error": "In our tests on 17 crystals with gaps over 1.5 eV in r²SCAN, a main entry was typically 15% from the one measured with infrared light and at worst 3 times it, in NaNO₂, and small entries were far rougher."}, "notes": ["The response has local fields but no excitons, and keeps r²SCAN's own gap, which is about 1.7 eV on its k-mesh, though a mesh can miss the band edges.", "d is half of χ⁽²⁾, in Voigt's notation with x along a and z along c. Symmetry, and Kleinman's at low frequency, gives the entries that aren't listed, and all change sign in the inverted crystal.", "A powder's d is Kurtz and Perry's root mean square over orientations, which ignores phase matching. The largest d is a size, without its sign.", "Miller's ratio is the powder's d over the cube of the mean linear susceptibility.", "Copper's filled 3d levels lie too high in r²SCAN, which often makes the gap far too narrow, so the electrons' response may be several times too large.", "The remaining notes are on the crystal's structure and ground state.", "r²SCAN puts Cu's and Ag's filled d levels too high, so such a compound's gap is typically 0.6 to 1.1 eV too narrow, and can close."], "structure": {"cell": {"a": 7.885, "c": 9.412}, "sites": [["Cu", "9b", 0.1637, 0.8363, 0], ["Nb", "3a", 0, 0, 0.1705], ["Se", "3a", 0, 0, 0.4296], ["S", "9b", 0.1743, 0.8257, 0.7528]], "relaxed_in": "r²SCAN", "starting_structure": "a calculated one from the Open Quantum Materials Database"}, "values": {"powder_d_pm_per_V": 7.93, "largest_d_with_pump_and_harmonic_polarised_alike_pm_per_V": 10.9, "light_polarised_for_that_d": "at θ = 65° from z and φ = −30° from x", "d_pm_per_V": {"d33": 8.54, "d31": -7.36, "d22": -5.27}, "refractive_indices_for_light_polarised": {"across c": 2.514, "along c": 2.531}, "miller_ratio_pm_per_V": 0.052}, "ground_state": {"method": "r²SCAN", "program": "dft", "energy_above_hull_meV_per_atom": 0, "magnetic_order": "none"}, "run_times": {"this_property": ["r²SCAN DFPT Raman tensors and χ⁽²⁾ with their ground state (8 atoms, 4×4×4 k-mesh, 6×6×6 k-mesh for the density and further k-points of its own for the field's response): 1.8 min on 16 vCPUs (Intel Xeon)."]}}